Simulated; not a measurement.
{"formula": "LaCo2GeB", "space_group": "I4mm", "property": "orbital make-up of the electronic states", "method": {"name": "r²SCAN, with Löwdin's projections of the states", "program": "our DFT code", "known_error": "In our tests on 61 crystals, our DFT code and VASP agreed within 0.05 eV on a centre and 1 point on a share nine times in ten, but another choice of orbitals often changes a share by 10 to 60% of itself, and typically moves a centre by 0.1 eV, or by 0.3 for an early metal's d and 0.7 for a metal's p."}, "notes": ["Our DFT code projects the states on free atoms' orbitals, made orthogonal by Löwdin's method, and our own script averages over energy, so counts and shares are approximate.", "A shell's centre is the mean energy of the middle 80% of its filled states, over all its element's atoms, and its marks are the means around their 10% and 90% points. Its count includes its share of the bonds, so a formally empty shell has one too.", "Energies are from the Fermi level, and states are counted down to −12 eV, or −17 for La 5d, Ge 4s, Ge 4p and B 2p. A shell may have gaps between its marks, so its centre is a mean and needn't be a level. Weight in a distant band can pull a mark far out, and the centre too.", "Densities of states are of both spins, and are converged to about 5%, except beside narrow peaks and in dips. Those at the Fermi level are averaged over about 0.1 eV, so beside a steep edge they take in its tail.", "The rest of the states lies in shells that aren't named, such as most elements' outer s, or in no orbital, as between the atoms. Most metals' empty p shells aren't projected on, so their neighbours' counts and shares take in part of that weight.", "The d shell of La is wide enough to take in part of the neighbours' states, so its weight in the filled states and at the Fermi level can be too high.", "The f shell of La is empty in the free atom, so its count is mixed in from other states, and its weight in the filled states and at the Fermi level depends much on the projection.", "The remaining notes are on the crystal's structure and ground state.", "r²SCAN puts the magnetic metals Cr, Fe and Co too low in energy beside many of their compounds, so one that has been made can seem unstable, most of all where that element is among its competing phases."], "values": {"filled_shells": {"La 5d": {"electrons_per_atom": 2.2, "centre_eV": -2.82, "lower_mark_eV": -7.9, "upper_mark_eV": -0.4}, "La 4f": {"electrons_per_atom": 0.2, "centre_eV": -1.9, "lower_mark_eV": -5.1, "upper_mark_eV": -0.3}, "Co 3d": {"electrons_per_atom": 7.9, "centre_eV": -2.05, "lower_mark_eV": -3.9, "upper_mark_eV": -0.8}, "Ge 4s": {"electrons_per_atom": 1.4, "centre_eV": -9.16, "lower_mark_eV": -10.3, "upper_mark_eV": -5.8}, "Ge 4p": {"electrons_per_atom": 2.9, "centre_eV": -3.22, "lower_mark_eV": -5.5, "upper_mark_eV": -1.2}, "B 2p": {"electrons_per_atom": 2.5, "centre_eV": -3.28, "lower_mark_eV": -5.2, "upper_mark_eV": -1.6}}, "states_at_the_fermi_level_per_eV_per_atom": 0.53, "mean_states_per_eV_per_atom_in_ranges_from_the_fermi_level": {"−1.5 to 0 eV": 0.96, "−0.3 to 0 eV": 0.43, "0 to 0.3 eV": 0.67, "0 to 1.5 eV": 0.67}, "shares_at_the_fermi_level_percent": {"Co 3d": 42, "La 5d": 30, "Ge 4p": 12, "B 2p": 4, "La 4f": 4, "the rest": 8}, "states_at_the_fermi_level_per_eV_per_atom_of_its_element": {"La 5d": 0.79, "La 4f": 0.1, "Co 3d": 0.55, "Ge 4s": 0.011, "Ge 4p": 0.31, "B 2p": 0.1}}, "structure": {"cell": {"a": 3.725, "c": 11.007}, "sites": [["La", "2a", 0, 0, 0], ["Co", "4b", 0, 0.5, 0.2227], ["Ge", "2a", 0, 0, 0.3459], ["B", "2a", 0, 0, 0.6584]], "relaxed_in": "r²SCAN", "starting_structure": "a calculated one from the Open Quantum Materials Database"}, "ground_state": {"method": "r²SCAN", "program": "our DFT code", "energy_above_hull_meV_per_atom": 81, "magnetic_order": "none"}, "notes_on_the_results": {"notes": ["Within 1.5 eV of the Fermi level the density of states, per eV and atom and averaged over about 0.1 eV, is highest (1.78) at −1.35 eV. It stays above half of that from −2.03 to −0.83 eV, which reaches beyond those 1.5 eV. Within 1.5 eV of the Fermi level it is lowest (0.39) at +0.60 eV."]}, "run_times": {"this_property": ["Our DFT code, r²SCAN single point with density of states (5 atoms, 10×10×10 k-mesh, 19×19×19 k-mesh for the density of states): 21 s on 16 vCPUs (AMD EPYC)."]}}